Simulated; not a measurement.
{"material": "amorphous Si₉₂B₈ oxynitride with 7% N", "family": "silicate glasses and oxynitrides", "design": {"base": "Si", "second": "B", "second_percent": 8, "third": null, "third_percent": 0, "fourth": null, "fourth_percent": 0, "nitrogen": 7}, "nominal_atomic_percent": {"B": 2.76, "N": 4.58, "O": 60.86, "Si": 31.79}, "method": "One cell of this glass, which learned potentials quenched from the melt and DFT then relaxed. One cell's values scatter about the glass's. Springs kept the hot anions from pairing. So fast a quench leaves more disorder than a real glass has, and the composition may really crystallise or unmix. VASP then calculated the cells in r²SCAN+rVV10 at one k-point, without spin. A cell counts as relaxed if no force is over 0.15 eV/Å. A learned potential proposes how the ions follow a strain or a field, and directions in which it slides are pinned. That can leave one cell's modulus a fifth too high. The moduli are Voigt's averages, an upper bound. Neighbours are counted within 1.32 times the cation's usual distance to its three nearest anions, and their means are over the cations. The mean bond length averages each kind of bond's median. The formation energy is from the elements' crystals and molecules, whose runs had their own cutoff and k-meshes, with no correction. The electrons' responses are plain r²SCAN's. The spectrum is of independent electrons on a finer mesh, with the empty bands raised by HSE06's shift. Tauc's line is fitted where α is 30,000 to 200,000 per cm, and no gap is given where it ends well below the cells' lowest transitions. The index is at 633 nm, from ε∞ in a finite field, with that spectrum's dispersion.", "check_against_measurements": {"summary": "Against measurements on dense films and bulk glasses of oxides and oxynitrides, this method's mean error, and its root-mean-square error in a change, were: density 1% low and 5% (45 cases); Young's modulus 18% low and 21% (29 cases); index 1% high and 3% (34 cases); dielectric constant κ 3% low and 37% (76 cases); Tauc gap 13% low and 23% (31 cases, and 1 with no value). Over amorphous materials of all sorts, they were 1% high and 2% for 50 bond lengths, and 1% high and 13% for 53 coordination numbers. No formation energy or thermal conductivity was compared.", "properties": {"density": {"bar": "met", "least_change_taken_as_resolved": "12%"}, "Young's modulus": {"bar": "missed, with an error in a change of 21% (23% among films), against a bar of 11% and 64% for predicting no change", "least_change_taken_as_resolved": "26%"}, "refractive index": {"bar": "missed, with an error in a change of 4.1% among films, against a bar of 3.5% and 19% for predicting no change", "least_change_taken_as_resolved": "7%"}, "dielectric constant κ": {"bar": "missed, with an error in a change of 37% (45% among films), against a bar of 15% and 90% for predicting no change", "least_change_taken_as_resolved": "57%"}, "Tauc gap": {"bar": "missed, with an error in a change of 23%, against a bar of 9% and 39% for predicting no change", "least_change_taken_as_resolved": "26%"}, "mean bond length": {"bar": "missed, with an error in a change of 2.7% among films, against a bar of 2% and 22% for predicting no change", "least_change_taken_as_resolved": "4%"}, "mean coordination number": {"bar": "missed, with an error in a change of 13% (15% among films), against a bar of 10% and 69% for predicting no change", "least_change_taken_as_resolved": "17%"}}}, "atoms_in_the_cell": {"B": 3, "N": 5, "O": 61, "Si": 32}, "density_g_per_cm3": 2.185, "youngs_modulus_gpa": 71.352, "mean_coordination": 3.914, "mean_bond_length_angstrom": 1.621, "formation_energy_ev_per_atom": -2.729, "static_dielectric_constant": 3.784, "refractive_index": 1.482, "tauc_gap_ev": 7.548, "bulk_modulus_gpa": 39.545, "shear_modulus_gpa": 29.748, "electronic_dielectric_constant": 2.172, "hse06_gap_between_levels_at_gamma_ev": 5.982, "failures": [], "structure_from_the_learned_potential": {"cubic_cell_side_angstrom": 11.472, "positions_angstrom": {"B": [[0.891, 1.526, 6.022], [9.244, 4.085, 0.711], [4.367, 9.347, 4.28]], "N": [[1.473, 0.326, 5.469], [4.941, 5.193, 3.95], [1.095, 9.616, 6.662], [10.003, 0.802, 8.861], [11.172, 8.847, 1.853]], "O": [[8.752, 7.758, 1.277], [0.202, 2.344, 5.162], [11.285, 10.095, 4.203], [1.316, 10.195, 9.348], [4.386, 7.969, 4.175], [1.307, 2.33, 0.529], [6.113, 0.498, 1.003], [5.009, 2.949, 1.969], [10.501, 6.463, 2.841], [1.731, 8.677, 11.467], [0.441, 4.395, 2.54], [3.98, 3.033, 4.339], [9.572, 9.582, 8.054], [6.41, 2.668, 11.291], [10.3, 3.406, 0.194], [5.032, 9.309, 8.03], [5.723, 0.475, 8.585], [7.952, 11.27, 7.296], [7.683, 10.528, 2.364], [3.255, 11.15, 7.513], [9.028, 7.852, 10.11], [5.304, 3.881, 6.701], [9.05, 2.2, 4.623], [6.756, 7.232, 11.102], [5.77, 5.056, 10.37], [5.686, 6.631, 6.067], [0.125, 3.021, 9.517], [8.564, 0.396, 11.436], [9.25, 4.399, 2.047], [6.841, 6.706, 8.471], [10.196, 10.031, 10.472], [11.427, 8.094, 8.855], [7.37, 9.65, 4.883], [7.523, 2.278, 2.3], [7.164, 3.567, 8.942], [7.648, 4.931, 6.77], [1.115, 4.74, 0.008], [2.158, 11.34, 0.1], [4.56, 7.21, 9.632], [7.189, 2.176, 6.878], [6.892, 7.22, 3.867], [0.593, 0.14, 2.168], [5.578, 11.377, 6.309], [2.589, 8.167, 8.314], [2.962, 4.502, 2.051], [6.938, 0.68, 4.242], [11.105, 0.763, 11.297], [3.734, 9.688, 10.194], [5.231, 10.138, 3.554], [8.155, 7.469, 6.175], [1.617, 6.692, 1.699], [10.225, 4.45, 4.601], [8.223, 4.466, 11.339], [10.081, 2.994, 7.078], [0.808, 1.704, 7.394], [6.651, 3.265, 4.568], [7.369, 9.649, 11.423], [1.959, 9.323, 2.564], [10.323, 11.341, 6.287], [3.47, 9.907, 5.153], [9.263, 8.362, 3.829]], "Si": [[4.159, 3.949, 2.948], [5.429, 6.751, 4.437], [0.341, 3.342, 11.114], [9.887, 7.887, 2.423], [2.224, 10.009, 10.68], [6.774, 10.629, 3.74], [8.023, 8.161, 11.374], [6.003, 6.564, 9.861], [1.186, 8.984, 8.242], [10.076, 8.829, 9.387], [9.481, 11.138, 7.651], [1.539, 5.08, 1.558], [9.888, 0.149, 10.498], [3.985, 8.566, 9.036], [5.22, 3.85, 5.065], [6.931, 3.942, 10.498], [7.088, 6.47, 6.888], [7.434, 11.015, 0.816], [1.295, 8.242, 1.485], [7.585, 2.123, 3.932], [0.163, 10.655, 5.659], [0.96, 0.761, 0.712], [0.499, 10.096, 2.758], [10.969, 2.182, 8.254], [2.478, 10.625, 6.19], [6.675, 0.712, 7.228], [7.944, 8.155, 4.703], [4.829, 10.884, 7.691], [6.226, 2.105, 1.308], [10.451, 4.882, 3.045], [10.219, 3.026, 5.414], [6.823, 3.669, 7.368]]}}, "structure_relaxed_by_dft": {"cubic_cell_side_angstrom": 11.454, "positions_angstrom": {"B": [[0.897, 1.535, 6.01], [9.221, 4.075, 0.72], [4.356, 9.33, 4.272]], "N": [[1.477, 0.33, 5.468], [4.928, 5.176, 3.954], [1.083, 9.597, 6.649], [9.99, 0.803, 8.852], [11.163, 8.843, 1.857]], "O": [[8.725, 7.764, 1.28], [0.204, 2.351, 5.15], [11.261, 10.095, 4.196], [1.303, 10.178, 9.329], [4.389, 7.954, 4.157], [1.31, 2.344, 0.525], [6.08, 0.484, 1.001], [5.003, 2.949, 1.959], [10.475, 6.458, 2.816], [1.738, 8.666, 11.451], [0.434, 4.394, 2.548], [3.98, 3.007, 4.329], [9.582, 9.57, 8.042], [6.405, 2.642, 11.259], [10.277, 3.399, 0.197], [5.038, 9.282, 8.007], [5.726, 0.465, 8.577], [7.938, 11.23, 7.276], [7.662, 10.502, 2.354], [3.249, 11.122, 7.516], [9.004, 7.833, 10.095], [5.305, 3.863, 6.692], [9.049, 2.199, 4.599], [6.73, 7.206, 11.096], [5.751, 5.026, 10.344], [5.686, 6.622, 6.062], [0.121, 3.029, 9.501], [8.545, 0.4, 11.424], [9.223, 4.383, 2.058], [6.832, 6.688, 8.465], [10.174, 10.013, 10.468], [11.411, 8.064, 8.857], [7.337, 9.629, 4.877], [7.516, 2.261, 2.28], [7.176, 3.556, 8.921], [7.651, 4.923, 6.75], [1.093, 4.759, 0.014], [2.158, 11.331, 0.093], [4.544, 7.189, 9.619], [7.196, 2.163, 6.86], [6.895, 7.192, 3.862], [0.602, 0.159, 2.174], [5.562, 11.367, 6.291], [2.587, 8.157, 8.287], [2.952, 4.487, 2.045], [6.931, 0.68, 4.234], [11.089, 0.765, 11.291], [3.732, 9.676, 10.166], [5.207, 10.137, 3.541], [8.155, 7.466, 6.174], [1.625, 6.691, 1.717], [10.202, 4.462, 4.607], [8.199, 4.458, 11.33], [10.059, 2.992, 7.068], [0.81, 1.71, 7.384], [6.656, 3.265, 4.555], [7.342, 9.634, 11.386], [1.969, 9.327, 2.564], [10.309, 11.346, 6.275], [3.47, 9.876, 5.165], [9.255, 8.362, 3.831]], "Si": [[4.151, 3.941, 2.944], [5.424, 6.734, 4.431], [0.335, 3.351, 11.096], [9.87, 7.892, 2.418], [2.222, 9.998, 10.657], [6.753, 10.613, 3.731], [7.994, 8.144, 11.355], [5.985, 6.538, 9.849], [1.175, 8.961, 8.222], [10.062, 8.81, 9.381], [9.469, 11.126, 7.639], [1.532, 5.08, 1.564], [9.873, 0.154, 10.489], [3.982, 8.546, 9.012], [5.217, 3.831, 5.056], [6.923, 3.923, 10.477], [7.089, 6.461, 6.882], [7.409, 10.994, 0.807], [1.303, 8.24, 1.49], [7.583, 2.119, 3.913], [0.162, 10.648, 5.651], [0.967, 0.775, 0.715], [0.504, 10.096, 2.758], [10.953, 2.182, 8.243], [2.475, 10.608, 6.185], [6.67, 0.704, 7.214], [7.934, 8.142, 4.698], [4.826, 10.861, 7.679], [6.208, 2.092, 1.298], [10.423, 4.882, 3.048], [10.204, 3.029, 5.405], [6.829, 3.657, 7.35]]}}, "run_times": ["melt and quench on the learned potential PET-MAD-S 1.6 (with VASP's single points, to correct its pressure), 6 runs (99 to 101 atoms): 9,198 to 9,739 s each on 4 vCPUs (AMD EPYC).", "r²SCAN+rVV10 relaxation in VASP, 6 runs (99 to 101 atoms): 228 to 748 s each on 16 vCPUs (AMD EPYC, Intel Xeon).", "r²SCAN response to a field in VASP, 4 runs (99 to 101 atoms): 1,041 to 1,917 s each on 16 vCPUs (AMD EPYC).", "r²SCAN response to a field in VASP (again, by damped steps, as the Born charges had missed their sum rule), 2 runs (101 atoms): 858 to 2,435 s each on 16 vCPUs (AMD EPYC, Intel Xeon).", "r²SCAN+rVV10 force constants in VASP, 4 runs (99 to 101 atoms): 668 to 848 s each on 16 vCPUs (AMD EPYC).", "r²SCAN+rVV10 elastic constants in VASP, 6 runs (99 to 101 atoms): 670 to 1,989 s each on 16 vCPUs (AMD EPYC, Intel Xeon).", "HSE06 levels in VASP, 4 runs (99 to 101 atoms): 126 to 182 s each on 16 vCPUs (AMD EPYC).", "r²SCAN optical spectrum in VASP, 4 runs (99 to 101 atoms): 372 to 577 s each on 16 vCPUs (AMD EPYC, Intel Xeon)."]}